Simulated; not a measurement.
{"formula": "Zn6Ga2Al", "space_group": "C2/m", "property": "optical response and colour of a metal", "method": {"name": "r²SCAN", "program": "dft", "known_error": "In our tests on 21 metals, its reflectance near 633 nm missed the measured one by 4 percentage points in the median, but by 19 to 28 in copper, TiN and AuAl₂, and in an earlier test by 38 in VN."}, "notes": ["The spectrum is that of independent particles, without local fields or spin–orbit coupling. The free electrons' damping isn't calculated, but taken as 0.1 eV. The transitions between bands are smeared by 0.1 eV, and their lifetimes, which would smooth peaks and dips, are left out.", "A reflectance is a flat surface's at normal incidence, and the colour is that of its mirror reflection in daylight. They and ε are means over polarisations. The film is free-standing and has that mean ε, and the sunlight is AM1.5G. The sphere is far smaller than the wavelength, and a value for a range is a mean over photon energy. The dip is the lowest clear local minimum from 390 to 750 nm, and its place is only rough.", "The lowest plasmon is taken as the first energy at which ε₁ rises through zero with an ε₂ under 2, or under 5 if that zero is sharp. The strongest peak of energy loss can lie far higher. Over 8 eV ε₁ often grazes zero, so the plasmon can be many eV wide, and another zero could have counted. Its energy hasn't been tested against measurement."], "caution": "The crystal's structure or ground state is in some doubt; see the notes after the results.", "structure": {"cell": {"a": 8.063, "b": 5.01, "c": 7.295, "beta": 89.39}, "sites": [["Zn", "4i", 0.2551, 0, 0.5058], ["Zn", "8j", 0.0106, 0.2496, 0.6847], ["Ga", "4i", 0.3322, 0, 0.9471], ["Al", "2a", 0, 0, 0]], "relaxed_in": "r²SCAN", "starting_structure": "a calculated one from the Alexandria database"}, "values": {"unscreened_plasma_energy_of_free_electrons_eV": 7.12, "least_unscreened_plasma_energy_over_polarisations_eV": 6.78, "polarisation_of_plasmon_and_onset": "none, as they are those of the mean ε", "lowest_plasmon_eV": 13.03, "interband_onset_eV": null, "reflectance_percent": {"450 nm": 81, "550 nm": 80, "633 nm": 78, "650 nm": 77}, "permittivity_at_633_nm": {"ε1": -29, "ε2": 40}, "dip_in_reflectance": {"wavelength_nm": 710, "reflectance_percent": 76}, "interband_ε2": {"0.5 eV": 133, "0.75 eV": 88, "1 eV": 64, "1.25 eV": 58, "1.5 eV": 48, "2 eV": 38, "3 eV": 12, "5 eV": 2.2}, "plasmonic_quality_−ε1/ε2_at_633_nm": 0.74, "colour_CIELAB": {"L*": 92, "a*": -1, "b*": -1, "C*": 2}, "sunlight_absorbed_by_an_opaque_piece_percent": 20, "daylight_through_a_10_nm_film_percent": 9, "width_of_hyperbolic_range_eV": 0.0, "absorption_of_a_small_sphere_in_water_um2_per_um3": {"400 to 700 nm": 5.8, "700 to 1350 nm": 2.1}, "mean_interband_ε2_from_800_to_2500_nm": 73}, "ground_state": {"method": "r²SCAN", "program": "dft", "energy_above_hull_meV_per_atom": 73, "magnetic_order": "none"}, "notes_on_the_results": {"notes": ["The free electrons' plasma energy is 7.12 eV (7.5 along b, 7.1 at 17° from a and 6.8 at 18° from c). With the transitions between bands, the lowest plasmon lies at 13.03 eV, where the mean ε₁ rises through zero and ε₂, with the free electrons' part, is 0.48.", "The mean ε₂ of the transitions between bands is already over 1 at 0.3 eV, the lowest energy that is looked at, so no onset is given. A clear window, in which it stays under 1 just above the plasmon, is looked for only where the plasmon lies under 5 eV.", "At 633 nm, depending on the polarisation, the reflectance runs from 76 to 79%, a contrast of 3 points.", "The absorption of a small sphere of it in water has no strong, clear peak between 0.5 and 5 eV, but rises to 60 μm² per μm³ by 5 eV. The sphere's plasmon needs ε₁ near −3.5 and a small ε₂.", "The remaining notes are on the crystal's structure and ground state.", "The crystal's relaxation moved far from the starting structure.", "Another structure of this formula, one from Alexandria in space group P-1, lies 12 meV per atom below the crystal."]}, "run_times": {"this_property": ["r²SCAN single point with independent-particle optics (9 atoms, 405 k-points, 98 bands, k·p interpolation between the k-points): 2.0 min on 4 vCPUs (Intel Xeon)."]}}